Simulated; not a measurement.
{"formula": "HfNbRu2", "space_group": "Fm-3m", "property": "orbital make-up of the electronic states", "method": {"name": "r²SCAN, with Löwdin's projections of the states", "program": "our DFT code", "known_error": "In our tests on 61 crystals, our DFT code and VASP agreed within 0.05 eV on a centre and 1 point on a share nine times in ten, but another choice of orbitals often changes a share by 10 to 60% of itself, and typically moves a centre by 0.1 eV, or by 0.3 for an early metal's d and 0.7 for a metal's p."}, "notes": ["Our DFT code projects the states on free atoms' orbitals, made orthogonal by Löwdin's method, and our own script averages over energy, so counts and shares are approximate.", "A shell's centre is the mean energy of the middle 80% of its filled states, over all its element's atoms, and its marks are the means around their 10% and 90% points. Its count includes its share of the bonds, so a formally empty shell has one too.", "Energies are from the Fermi level, and states are counted down to −12 eV, or −17 for Hf 5d and Nb 4d. A shell may have gaps between its marks, so its centre is a mean and needn't be a level. Weight in a distant band can pull a mark far out, and the centre too.", "Densities of states are of both spins, and are converged to about 5%, except beside narrow peaks and in dips. Those at the Fermi level are averaged over about 0.1 eV, so beside a steep edge they take in its tail.", "The rest of the states lies in shells that aren't named, such as most elements' outer s, or in no orbital, as between the atoms. Most metals' empty p shells aren't projected on, so their neighbours' counts and shares take in part of that weight.", "These states are calculated without spin–orbit coupling, which would split Hf 5d."], "caution": "The crystal's structure or ground state is in some doubt; see the notes after the results.", "structure": {"cell": {"a": 6.387}, "sites": [["Hf", "4a", 0, 0, 0], ["Nb", "4b", 0.5, 0.5, 0.5], ["Ru", "8c", 0.25, 0.25, 0.25]], "relaxed_in": "r²SCAN", "starting_structure": "a calculated one from the Materials Project"}, "values": {"filled_shells": {"Hf 5d": {"electrons_per_atom": 2.9, "centre_eV": -3.57, "lower_mark_eV": -5.3, "upper_mark_eV": -1.4}, "Nb 4d": {"electrons_per_atom": 4.0, "centre_eV": -3.5, "lower_mark_eV": -5.3, "upper_mark_eV": -1.0}, "Ru 4d": {"electrons_per_atom": 7.3, "centre_eV": -3.45, "lower_mark_eV": -5.1, "upper_mark_eV": -1.8}}, "states_at_the_fermi_level_per_eV_per_atom": 0.78, "mean_states_per_eV_per_atom_in_ranges_from_the_fermi_level": {"−1.5 to 0 eV": 0.31, "−0.3 to 0 eV": 0.5, "0 to 0.3 eV": 1.28, "0 to 1.5 eV": 1.48}, "shares_at_the_fermi_level_percent": {"Ru 4d": 53, "Nb 4d": 31, "Hf 5d": 11, "the rest": 5}, "states_at_the_fermi_level_per_eV_per_atom_of_its_element": {"Hf 5d": 0.35, "Nb 4d": 0.97, "Ru 4d": 0.82}}, "ground_state": {"method": "r²SCAN", "program": "our DFT code", "energy_above_hull_meV_per_atom": 62, "magnetic_order": "ferromagnetic", "kind_of_order_is_decided_in_this_method": false}, "notes_on_the_results": {"notes": ["Within 1.5 eV of the Fermi level the density of states, per eV and atom and averaged over about 0.1 eV, is highest (1.78) at +0.40 eV. It stays above half of that from +0.03 to +1.48 eV. Within 1.5 eV of the Fermi level it is lowest (0.096) at −0.75 eV.", "The remaining notes are on the crystal's structure and ground state.", "The magnetic order is undecided, since the lowest states are too close to rank with confidence. DFT often gives a metal weak moments that the real one lacks, so this one's may not be real."]}, "run_times": {"this_property": ["Our DFT code, r²SCAN single point with density of states (4 atoms, 10×10×10 k-mesh, 18×18×18 k-mesh for the density of states, spin-polarised): 37 s on 4 vCPUs (AMD EPYC)."]}}